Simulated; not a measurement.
{"formula": "Na3AcBi2S6", "space_group": "C2/m", "property": "refractive index and optical absorption", "method": {"name": "r²SCAN with spin–orbit coupling, by independent particles, with the shift that would give HSE06's gap without the coupling, and without excitons, local fields or phonons", "program": "dft", "known_error": "In our tests it missed 15 measured gaps of compounds of Tl, Pb or Bi by 0.4 eV on average, mostly too low, and eight refractive indices were 4% too high."}, "notes": ["Each transition is smeared by 0.1 eV, which limits how well an onset is placed.", "The remaining notes are on the crystal's structure and ground state.", "Without spin–orbit coupling, the gap in r²SCAN+rVV10 of a compound of Pb, Bi or Po can be far wider than the real one, as it is in PbTe and Bi₂Te₃.", "With spin–orbit coupling a gap in r²SCAN+rVV10 is usually too narrow, so it needn't be nearer the real one than the gap without."], "structure": {"cell": {"a": 7.15, "b": 12.396, "c": 7.082, "beta": 109.65}, "sites": [["Na", "2a", 0, 0, 0], ["Na", "4g", 0, 0.3309, 0], ["Bi", "4h", 0, 0.1669, 0.5], ["Ac", "2d", 0, 0.5, 0.5], ["S", "4i", 0.2352, 0, 0.7451], ["S", "8j", 0.2465, 0.1736, 0.2585]], "relaxed_in": "r²SCAN+rVV10", "starting_structure": "a calculated one from the Alexandria database"}, "values": {"refractive_index_at_long_wavelengths": 2.71, "electronic_permittivity": 7.32, "refractive_index_at_589_nm": 3.09, "refractive_index_at_589_nm_by_polarisation": {"perpendicular to the ab plane": 2.91, "along b": 3.19, "along a": 3.19}, "birefringence_at_long_wavelengths": 0.175, "birefringence_at_589_nm": 0.28, "abbe_number": null, "onset_of_direct_absorption_at_1_per_μm_eV": 2.44, "onset_above_band_gap_eV": 0.13, "onset_of_direct_absorption_at_10_per_μm_eV": 2.61, "direct_absorption_at_589_nm_per_μm": 0, "efficiency_of_an_ideal_solar_cell_0.5_μm_thick_by_direct_absorption_percent": 12.6}, "ground_state": {"method": "r²SCAN+rVV10", "program": "dft", "energy_above_hull_meV_per_atom": 0, "magnetic_order": "none"}, "notes_on_the_results": {"notes": ["Every transition is moved up by 0.34 eV, which without the coupling would make the least direct gap 3.18 eV, as in HSE06. The coupling narrows r²SCAN's least direct gap by 0.74 eV, to 2.10 eV, which the shift makes 2.44 eV. It narrows r²SCAN's band gap by 0.74 eV, and the same change turns the 3.05 eV in HSE06 into 2.31 eV.", "The polarisations' onsets lie close together: their spread, from where one reaches 1 per μm to where all do, is 0.02 eV.", "Up to 9 eV, the mean ε₂, smoothed by 0.1 eV, has peaks of 5.8 at 2.8 eV, 12 at 3.5 eV, 12 at 4.9 eV and 5.9 at 8.1 eV.", "The mean index rises by 0.6758 from 656 to 486 nm, for an Abbe number of 3.1, which doesn't count, since the crystal absorbs at or near those wavelengths.", "Sunlight (AM1.5G) offers 8.8 mA/cm² above the band gap of 2.31 eV, of which a film 500 nm thick on a mirror, with no reflection at its front, absorbs 6.8 by direct transitions. With only the radiative loss of a perfect absorber with that gap, a film's efficiency would be 12.6%.", "Without the coupling, by the same functional and shift, absorption would reach 1 per μm at 3.23 eV, which is 0.18 eV above its band gap of 3.05 eV; the spread between polarisations would be 0.13 eV; the index at 589 nm would be 2.84; the Abbe number would be 9.0; a film's efficiency would be 2.5%."]}, "run_times": {"this_property": ["r²SCAN single point, 2 runs (12 atoms): 17 s (36 k-points) and 22 s (135 k-points) on 4 vCPUs.", "r²SCAN single point with band energies (12 atoms, 36 k-points, bands at 80 k-points): 12 s on 16 vCPUs (AMD EPYC).", "r²SCAN single point with band energies, 2 runs (12 atoms, 36 k-points): 22 s (bands at 51 k-points) and 23 s (bands at 15 k-points) on 4 vCPUs.", "HSE06 single point with band energies (12 atoms, 36 k-points, bands at 6 k-points): 29 s on 16 vCPUs (AMD EPYC).", "r²SCAN+SOC single point with band energies (12 atoms, 36 k-points, with a search for the band edges over many further k-points): 3.8 min on 16 vCPUs (AMD EPYC).", "r²SCAN+SOC single point with independent-particle optics (12 atoms, 36 k-points, 972-point k-mesh for the optics, 134 empty bands): 40 min on 16 vCPUs (Intel Xeon).", "r²SCAN single point with independent-particle optics (12 atoms, 36 k-points, 972-point k-mesh for the optics, 67 empty bands): 1.9 min on 16 vCPUs (AMD EPYC).", "r²SCAN single point with independent-particle optics (12 atoms, 4×4×4 k-mesh, 67 empty bands, k·p interpolation between the k-points): 40 min on 4 vCPUs (Intel Xeon).", "Together these used 15 vCPU-hours."]}}